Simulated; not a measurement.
{"formula": "PrCoSi", "space_group": "P4/nmm", "property": "phonon spectrum", "method": {"name": "harmonic phonons by finite displacements in r²SCAN+rVV10", "program": "Our DFT code for the forces and phonopy 4.13 for the interpolation, with our own scripts for the force constants and sums", "known_error": "In our tests on crystals that r²SCAN makes magnetic metals, the highest optical frequency at Γ, without any longitudinal shift, was typically 4% from the measured one and at worst 19% (12 crystals), but it gave a stable ferromagnet (hcp Co) a large imaginary mode in two programs."}, "notes": ["The force constants are from frozen waves at 10 distinct wavevectors, on a superlattice that is at least 11 Å across.", "Its magnetic state has less symmetry than its space group, as has any distortion that comes with it, which can split modes, and where it makes two kinds of one named point, the softer is listed.", "The electrons are smeared by 0.15 eV, which weakens any anomaly that comes from the Fermi surface.", "The sums over the modes are given whether or not the crystal survives to each temperature, and leave out anharmonicity, thermal expansion, the electrons' part and the spins' part.", "The sums also lack the part of the 4f electrons that are held in the core.", "The k-points can move a metal's low modes far: in our tests a denser mesh raised one by half in one metal, and made a large imaginary one real in another.", "The spectrum is that of this magnetic state, and weak moments that the real metal lacks could hide an instability.", "An instability that the Fermi surface causes between the calculated wavevectors could be missed, as could a weak one to a uniform strain.", "The Debye temperature is that of a Debye spectrum with the same mean frequency, and can lie far from the usual one, which rests on the sound waves.", "The dispersion's lines are in the reciprocal axes of the conventional cell, and run from Γ up to the wave that doubles the primitive cell. A point with * is interpolated, which is least sure for the lowest branches, and can make a real mode imaginary. The moments make some equivalent directions unlike. Each line is only one of those, and its indices don't say which.", "Our tests of these vibrations against measurement had no crystal with a partly filled 4f shell in the core.", "The remaining notes are on the crystal's structure and ground state.", "Pr is calculated as trivalent, with its 4f electrons held in the core, so their moment and levels are left out. Its PAW file is pslibrary's, regenerated with an added f projector that was set by agreement with VASP.", "r²SCAN+rVV10 can give a metal moments that are too large, or that the real one lacks, and can choose the wrong order."], "caution": "The crystal's structure or ground state is in some doubt; see the notes after the results.", "structure": {"origin_choice": 2, "cell": {"a": 4.028, "c": 7.081}, "sites": [["Pr", "2c", 0.25, 0.25, 0.3122], ["Co", "2a", 0.75, 0.25, 0], ["Si", "2c", 0.25, 0.25, 0.8354]], "relaxed_in": "r²SCAN+rVV10", "starting_structure": "a calculated one from the Materials Project"}, "values": {"has_imaginary_modes": false, "highest_frequency_cm-1": 367, "optical_frequencies_at_gamma_cm-1": [102, 106, 130, 164, 167, 170, 209, 213, 218, 319, 332, 345, 346, 352, 358], "frequencies_at_zone_boundary_cm-1": {"Z": [37, 39, 56, 96, 97, 113, 162, 168, 171, 209, 215, 218, 318, 331, 345, 347, 354, 360], "R": [94, 94, 112, 112, 118, 118, 162, 162, 176, 176, 210, 210, 307, 307, 351, 351, 357, 357], "M": [99, 105, 115, 115, 117, 124, 148, 167, 190, 205, 213, 220, 314, 322, 352, 357, 362, 366], "A": [100, 106, 116, 116, 116, 124, 158, 173, 188, 204, 214, 221, 318, 325, 352, 358, 360, 364], "X": [101, 101, 113, 113, 117, 117, 164, 164, 176, 176, 214, 214, 308, 308, 352, 352, 359, 359]}, "dispersion_cm-1": {"(ζ, 0, 0)": {"ζ = 0": [0, 0, 0, 102, 106, 130, 164, 167, 170, 209, 213, 218, 319, 332, 345, 346, 352, 358], "ζ = 1/8*": [25, 39, 51, 103, 108, 126, 165, 168, 173, 205, 211, 218, 315, 330, 346, 349, 352, 358], "ζ = 1/4*": [53, 74, 93, 102, 114, 117, 164, 170, 178, 194, 208, 219, 307, 326, 349, 352, 354, 358], "ζ = 3/8*": [83, 100, 102, 105, 120, 121, 161, 170, 176, 181, 210, 218, 303, 318, 351, 352, 358, 359], "ζ = 1/2": [101, 101, 113, 113, 117, 117, 164, 164, 176, 176, 214, 214, 308, 308, 352, 352, 359, 359]}, "(ζ, ζ, 0)": {"ζ = 0": [0, 0, 0, 102, 106, 130, 164, 167, 170, 209, 213, 218, 319, 332, 345, 346, 352, 358], "ζ = 1/8*": [36, 47, 78, 106, 107, 122, 167, 169, 179, 207, 209, 218, 311, 329, 346, 351, 351, 360], "ζ = 1/4": [79, 82, 106, 111, 112, 128, 162, 168, 196, 202, 204, 218, 299, 323, 350, 351, 360, 361], "ζ = 3/8*": [97, 105, 107, 114, 116, 133, 156, 157, 197, 205, 213, 215, 305, 321, 352, 358, 359, 366], "ζ = 1/2": [99, 105, 115, 115, 117, 124, 148, 167, 190, 205, 213, 220, 314, 322, 352, 357, 362, 366]}, "(0, 0, ζ)": {"ζ = 0": [0, 0, 0, 102, 106, 130, 164, 167, 170, 209, 213, 218, 319, 332, 345, 346, 352, 358], "ζ = 1/8*": [13, 14, 19, 102, 105, 128, 164, 168, 169, 209, 213, 218, 319, 332, 345, 347, 353, 358], "ζ = 1/4*": [25, 26, 37, 100, 102, 123, 163, 169, 169, 209, 214, 218, 318, 331, 345, 347, 353, 359], "ζ = 3/8*": [34, 35, 51, 97, 98, 116, 162, 169, 171, 209, 215, 218, 318, 331, 345, 347, 354, 360], "ζ = 1/2": [37, 39, 56, 96, 97, 113, 162, 168, 171, 209, 215, 218, 318, 331, 345, 347, 354, 360]}}, "density_of_states": {"bin_width_cm-1": 20, "percent_of_modes": [0, 1, 2, 2, 6, 17, 6, 3, 11, 6, 13, 0, 0, 0, 0, 8, 3, 18, 5]}, "mean_frequency_cm-1": 210, "mean_frequency_by_element_cm-1": {"Pr": 115, "Co": 205, "Si": 310}, "debye_temperature_of_the_mean_frequency_K": 403, "widest_gap_cm-1": 77, "branch_groups": [{"branches": 6, "range_cm-1": [0, 134], "kinetic_energy_percent": {"Pr": 87}}, {"branches": 6, "range_cm-1": [144, 221], "kinetic_energy_percent": {"Co": 76, "Si": 13, "Pr": 12}}, {"branches": 2, "range_cm-1": [298, 332], "kinetic_energy_percent": {"Si": 77, "Co": 22}}, {"branches": 4, "range_cm-1": [345, 367], "kinetic_energy_percent": {"Si": 85, "Co": 13}}], "zero_point_energy_meV_per_atom": 39.1, "vibrational_free_energy_meV_per_atom": {"50 K": 39, "100 K": 36, "200 K": 20, "298 K": -5, "600 K": -125, "1000 K": -343}, "vibrational_entropy_J_per_K_mol_atoms": {"50 K": 2.5, "100 K": 8.8, "200 K": 20.6, "298 K": 29.2, "600 K": 45.7, "1000 K": 58.2}, "isochoric_heat_capacity_J_per_K_mol_atoms": {"50 K": 5.5, "100 K": 13.2, "200 K": 20.2, "298 K": 22.6, "600 K": 24.3, "1000 K": 24.7}, "isochoric_specific_heat_at_298_K_J_per_g_K": 0.297, "mean_on_site_force_constant_N_per_m": {"Pr": 124, "Co": 163, "Si": 168}, "rms_displacement_along_one_axis_at_298_K_Å": {"Pr": 0.077, "Co": 0.076, "Si": 0.079}, "rms_displacement_along_one_axis_at_0_K_Å": {"Pr": 0.034, "Co": 0.04, "Si": 0.048}, "rms_displacement_by_axis_at_298_K_Å": {"Pr": {"c": 0.081, "perpendicular to c": 0.074}, "Co": {"c": 0.088, "perpendicular to c": 0.068}, "Si": {"c": 0.093, "perpendicular to c": 0.071}}}, "ground_state": {"method": "r²SCAN+rVV10", "program": "our DFT code", "energy_above_hull_meV_per_atom": 0, "magnetic_order_without_4f_moments": "antiferromagnetic"}, "notes_on_the_results": {"notes": ["The zone's boundary is listed only where a wave doubles the cell. The softest mode there has 58% of its kinetic energy on Pr, 29% on Co and 13% on Si, and moves the atoms mostly perpendicular to c.", "The forces are those of its calculated antiferromagnetic order at 0 K.", "The remaining notes are on the crystal's structure and ground state.", "Learned potentials relaxed some other structures of this formula and put them higher, and DFT didn't calculate them, so one may still be lower.", "In its magnetic order, a distortion strains the crystal by up to 0.9%, which is averaged out in the structure that is given."]}, "run_times": {"this_property": ["Our DFT code, r²SCAN+rVV10 single point, 38 runs (spin-polarised): from 50 s (12 atoms, 432 k-points) to 9.0 min (24 atoms, 216 k-points) on 16 vCPUs, summing to 3.0 h.", "phonopy, phonon spectrum and thermal properties from given force constants (6 atoms): 1 s on 4 vCPUs (AMD EPYC).", "phonopy, phonon density of states from given force constants (6 atoms): 1 s on 4 vCPUs (AMD EPYC).", "phonopy, phonon dispersion from given force constants (6 atoms): 1 s on 4 vCPUs (AMD EPYC).", "Together these used 47 vCPU-hours."]}}